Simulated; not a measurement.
{"formula": "AuSnSb2", "space_group": "Cmmm", "property": "orbital make-up of the electronic states", "method": {"name": "r²SCAN+rVV10, with Löwdin's projections of the states", "program": "our DFT code", "known_error": "In our tests on 61 crystals, our DFT code and VASP agreed within 0.05 eV on a centre and 1 point on a share nine times in ten, but another choice of orbitals often changes a share by 10 to 60% of itself, and typically moves a centre by 0.1 eV, or by 0.3 for an early metal's d and 0.7 for a metal's p."}, "notes": ["Our DFT code projects the states on free atoms' orbitals, made orthogonal by Löwdin's method, and our own script averages over energy, so counts and shares are approximate.", "A shell's centre is the mean energy of the middle 80% of its filled states, over all its element's atoms, and its marks are the means around their 10% and 90% points. Its count includes its share of the bonds, so a formally empty shell has one too.", "Energies are from the Fermi level, and states are counted down to −12 eV, or −17 for Sn 5s, Sn 5p, Sb 5s and Sb 5p. A shell may have gaps between its marks, so its centre is a mean and needn't be a level. Weight in a distant band can pull a mark far out, and the centre too.", "Densities of states are of both spins, and are converged to about 5%, except beside narrow peaks and in dips. Those at the Fermi level are averaged over about 0.1 eV, so beside a steep edge they take in its tail.", "The rest of the states lies in shells that aren't named, such as most elements' outer s, or in no orbital, as between the atoms. Most metals' empty p shells aren't projected on, so their neighbours' counts and shares take in part of that weight.", "These states are calculated without spin–orbit coupling, which would split Au 5d, Sb 5p and Sn 5p."], "values": {"filled_shells": {"Au 5d": {"electrons_per_atom": 9.6, "centre_eV": -5.03, "lower_mark_eV": -6.1, "upper_mark_eV": -3.8}, "Sn 5s": {"electrons_per_atom": 1.7, "centre_eV": -6.73, "lower_mark_eV": -9.9, "upper_mark_eV": -2.2}, "Sn 5p": {"electrons_per_atom": 2.4, "centre_eV": -3.11, "lower_mark_eV": -8.8, "upper_mark_eV": -0.4}, "Sb 5s": {"electrons_per_atom": 1.7, "centre_eV": -9.36, "lower_mark_eV": -11.7, "upper_mark_eV": -3.4}, "Sb 5p": {"electrons_per_atom": 3.3, "centre_eV": -3.44, "lower_mark_eV": -7.7, "upper_mark_eV": -0.7}}, "states_at_the_fermi_level_per_eV_per_atom": 0.44, "mean_states_per_eV_per_atom_in_ranges_from_the_fermi_level": {"−1.5 to 0 eV": 0.47, "−0.3 to 0 eV": 0.48, "0 to 0.3 eV": 0.45, "0 to 1.5 eV": 0.46}, "shares_at_the_fermi_level_percent": {"Sb 5p": 46, "Sn 5p": 31, "Au 5d": 6, "Sb 5s": 6, "Sn 5s": 3, "the rest": 8}, "states_at_the_fermi_level_per_eV_per_atom_of_its_element": {"Au 5d": 0.11, "Sn 5s": 0.061, "Sn 5p": 0.55, "Sb 5s": 0.055, "Sb 5p": 0.41}}, "structure": {"cell": {"a": 5.904, "b": 8.298, "c": 4.148}, "sites": [["Au", "2a", 0, 0, 0], ["Sn", "2b", 0.5, 0, 0], ["Sb", "4j", 0, 0.2243, 0.5]], "relaxed_in": "r²SCAN+rVV10", "starting_structure": "a calculated one from the Alexandria database"}, "ground_state": {"method": "r²SCAN+rVV10", "program": "our DFT code", "energy_above_hull_meV_per_atom": 88, "magnetic_order": "none"}, "notes_on_the_results": {"notes": ["Within 1.5 eV of the Fermi level the density of states, per eV and atom and averaged over about 0.1 eV, is highest (0.56) at −0.45 eV. Within 1.5 eV of the Fermi level it is lowest (0.40) at −1.25 eV.", "The remaining notes are on the crystal's structure and ground state.", "The crystal's relaxation began in space group P2/m with 4 atoms in the primitive cell, and ended within 0.03 Å of the higher symmetry of space group Cmmm."]}, "run_times": {"this_property": ["Our DFT code, r²SCAN+rVV10 single point with density of states (4 atoms, 576 k-points, 3,136-point k-mesh for the density of states): 27 s on 16 vCPUs (AMD EPYC)."]}}